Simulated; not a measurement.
{"formula": "Cu2Ga2SeS3", "space_group": "C2", "property": "relaxed structure and formation energy", "method": {"name": "r²SCAN", "program": "dft", "known_error": "On compounds other than oxides and halides in our tests, it missed measured formation enthalpies by 0.06 eV per atom and volumes by 1.6% on average. Its competing phases and elements may have used any of our builds. Put on one zero, their energies agreed within 0.13 meV per atom in nine of ten, but about one magnetic run in fifty ended in another state."}, "notes": ["A learned potential took the relaxation's first steps, and DFT finished it. No distortion of lower symmetry was looked for, except any that an order of spins or orbitals brings, so the crystal may be unstable against one.", "The hull is built from a list of measured and predicted phases of these elements, in the same method. Most of those were relaxed by a learned potential and then loosely by DFT, which in a few left the potential's cell as it was.", "In our tests the cohesive energies of 22 transition metals missed by 0.4 eV per atom on average, and a compound carries its elements' errors in proportion.", "A label such as S1 counts that element's sites, in the structure's order.", "The formation energy is relative to fcc Cu, α-Ga, trigonal Se and orthorhombic S₈.", "Our list of phases has no other structure of this formula, so none was compared.", "r²SCAN puts Cu's and Ag's filled d levels too high, so such a compound's gap is typically 0.6 to 1.1 eV too narrow, and can close."], "structure": {"cell": {"a": 11.926, "b": 5.38, "c": 5.397, "beta": 116.67}, "sites": [["Cu", "4c", 0.1324, 0, 0.8679], ["Ga", "4c", 0.1267, 0.4804, 0.3825], ["Se", "2a", 0, 0.7444, 0], ["S", "2b", 0, 0.2353, 0.5], ["S", "4c", 0.2498, 0.2355, 0.2522]], "relaxed_in": "r²SCAN", "before_relaxation": {"source": "a calculated one from the Open Quantum Materials Database", "space_group": "C2", "cell": {"a": 12.053, "b": 5.431, "c": 5.446, "beta": 116.65}, "sites": [["Cu", "4c", 0.1321, 0, 0.8681], ["Ga", "4c", 0.1269, 0.48, 0.383], ["Se", "2a", 0, 0.7455, 0], ["S", "2b", 0, 0.234, 0.5], ["S", "4c", 0.2499, 0.2359, 0.2508]]}}, "values": {"formation_energy_eV_per_atom": -0.673, "energy_above_hull_meV_per_atom": 5, "cohesive_energy_eV_per_atom": 3.78, "band_gap_eV": 1.07, "gap_is_direct": true, "least_direct_gap_eV": 1.07, "density_g_per_cm3": 4.74, "volume_Å3_per_atom": 19.34, "magnetic_order": "none", "dimensions_of_bonding": 3, "is_polar": true, "nearest_neighbours_Å": {"Cu–S": 2.29, "Ga–S": 2.3, "Ga–Se": 2.4}, "neighbours": {"Cu": "3 S at 2.29 Å and 1 Se at 2.43 Å [CuS₃Se tetrahedron, angles 105 to 113°]", "Ga": "3 S (2 at 2.30 and 1 at 2.31 Å) and 1 Se at 2.40 Å [GaS₃Se tetrahedron]", "Se": "2 Ga at 2.40 Å and 2 Cu at 2.43 Å", "S1": "2 Cu at 2.29 Å and 2 Ga at 2.30 Å", "S2": "2 Cu at 2.29 Å and 2 Ga at 2.30 and 2.31 Å"}, "shortest_distances_of_other_pairs_Å": {"Cu–Ga": 3.66, "Cu–Cu": 3.68, "Ga–Ga": 3.76}, "lowest_mixture_of_other_formulas": [{"formula": "CuGaS2", "space_group": "I-42d", "share_of_atoms": 0.75, "formation_energy_eV_per_atom": -0.712, "structure_is_from": "the Materials Project"}, {"formula": "CuGaSe2", "space_group": "I-42d", "share_of_atoms": 0.25, "formation_energy_eV_per_atom": -0.575, "structure_is_from": "the Materials Project"}], "energy_above_that_mixture_meV_per_atom": 5}, "measured": ["Measured on CuGaS1.5Se0.5 (alloy, I-42d): band gap 2.29 eV (experimental value quoted from Samanta).", "Measured on CuGaS1.5Se0.5 (alloy, I-42d): optical gap 2.14 eV (absorption).", "Measured on CuGaS1.5Se0.5 (alloy, I-42d): optical gap 2.14 eV (temperature not clearly stated, probably 77 K, absorption)."], "notes_on_the_results": {"notes": ["Through its 1 Se and 3 S, Cu shares corners with 4 Cu (Cu–S/Se–Cu 107 to 113°) and 8 Ga. Through its 1 Se and 3 S, Ga shares corners with 8 Cu and 4 Ga (Ga–S/Se–Ga 107 to 110°).", "No moments survive from a start with parallel spins.", "The band gap is direct, at Γ."]}, "run_times": {"relaxation_and_ground_state": ["The learned potential PET-MAD, first guess at the structure, which DFT may not use (8 atoms): 12 s on 4 vCPUs (AMD EPYC).", "r²SCAN single point, 2 runs (8 atoms): 9 s (60 k-points, spin-polarised) and 24 s (245 k-points) on 4 vCPUs (AMD EPYC).", "r²SCAN relaxation (8 atoms, 60 k-points, 5 steps): 9 s on 4 vCPUs (AMD EPYC).", "r²SCAN single point with band energies, 2 runs (8 atoms, 60 k-points): 6 s (bands at 5 k-points) and 12 s (bands at 110 k-points) on 4 vCPUs (AMD EPYC).", "Together these used 4.8 vCPU-minutes."]}}